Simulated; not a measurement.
{"formula": "Na6CoSe4", "space_group": "P6_3mc", "property": "effective masses", "method": {"name": "r²SCAN without spin–orbit coupling or phonons, as the bare bands' conductivity masses, averaged over each edge's carriers at 300 K", "program": "The DFT code and BoltzTraP2 26.3.1"}, "notes": ["A carrier's mass is the harmonic mean over directions.", "The distance to the next band is the least at one k-point, among the states within 0.1 eV of the edge.", "The moments are held in their order, which a real crystal may have lost at 300 K. Another order, even of nearly the same energy, can halve or double a heavy mass.", "The remaining notes are on the crystal's structure and ground state.", "r²SCAN can choose the wrong magnetic order, or give one to a crystal that really has none."], "caution": "Some of these results are doubtful; see the notes after them.", "structure": {"cell": {"a": 9.256, "c": 7.134}, "sites": [["Na", "6c", 0.1482, 0.8518, 0], ["Na", "6c", 0.471, 0.529, 0.3265], ["Co", "2b", "1/3", "2/3", 0.71], ["Se", "2b", "1/3", "2/3", 0.0527], ["Se", "6c", 0.1884, 0.8116, 0.6021]], "relaxed_in": "r²SCAN", "starting_structure": "a calculated one from the Materials Project"}, "values": {"electron_mass_mₑ": 7.1, "electron_masses_by_direction_mₑ": {"in the ab plane": 5.2, "along c": 27}, "electron_density_of_states_mass_mₑ": 9.0, "effective_density_of_conduction_states_at_300_K_per_cm3": 6.8e+20, "conduction_bottom_at": "M", "distance_to_the_next_conduction_band_of_its_spin_eV": 0.06, "hole_mass_mₑ": 15, "hole_masses_by_direction_mₑ": {"in the ab plane": 31, "along c": 7.2}, "hole_density_of_states_mass_mₑ": 17, "effective_density_of_valence_states_at_300_K_per_cm3": 1.7e+21, "valence_top_at": "M", "distance_to_the_next_valence_band_of_its_spin_eV": 0.0}, "ground_state": {"method": "r²SCAN", "program": "dft", "energy_above_hull_meV_per_atom": 0, "magnetic_order": "antiferromagnetic"}, "notes_on_the_results": {"notes": ["HSE06 puts the conduction bottom at Γ, so the electrons' masses may differ from these.", "The remaining notes are on the crystal's structure and ground state.", "Without a U, the gap in r²SCAN of a compound with moments on an open d shell can be several times too narrow."], "on_the_method": {"known_error": "We have no test on magnets or on bands as narrow as its electrons' and holes', whose masses depend strongly on the functional, and whose real carriers often hop as small polarons."}}, "run_times": {"this_property": ["r²SCAN single point with band energies, 6 runs (22 atoms, 96 k-points, spin-polarised): from 26 s (bands at 1 k-point) to 3.8 min (bands at 320 k-points) on 16 vCPUs (AMD EPYC), summing to 11 min.", "BoltzTraP2, band interpolation and Boltzmann transport (22 atoms, 18 bands, 151 irreducible k-points): 6 s on 4 vCPUs (Intel Xeon).", "Together these used 2.8 vCPU-hours."]}}